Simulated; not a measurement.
{"conductor": "AuAl2 (fluorite)", "space_group": "Fm-3m (225)", "shape": "a free-standing (110) film", "atoms_in_the_bare_cut's_repeat": "Al14Au7", "nominal_thickness_nm_at_r²SCAN's_lattice": 1.49, "series": ["The (110) films of AuAl2 (fluorite)"], "about": "The ballistic conductance counts the channels that are open along the current, with the atoms at rest. It's the most that this perfect periodic structure could pass, with ideal contacts, and isn't a resistivity: a real line conducts far less once it's longer than a mean free path, and roughness can scatter its surface's states most.", "method": "Plane-wave PAW DFT in VASP, in r²SCAN, PBEsol, RPBE and PBEsol+SOC, at 450 eV, with the datasets Al and Au, about 15 Å of vacuum and no dipole correction. The structure is r²SCAN's, and in PBEsol and RPBE it's scaled evenly to that method's own bulk volume, without being relaxed again. PBEsol+SOC adds spin–orbit coupling to PBEsol's converged potential, without further self-consistency. The self-consistent run, which gives the work function, has a Gaussian smearing of 0.06 eV, and k-points that span 60 Å or more. In its fixed potential we took the bands and their slopes at 88 k-points in r²SCAN. Our own script then continued each level linearly across its cell of that mesh, found the chemical potential at 300 K, and averaged the number of open channels over the electrons' energies. The bulk's values are calculated likewise, along the same direction. The nominal thickness is that of a layer that holds the conductor's atoms at the bulk's mean volume for an atom. The excess energy is at 0 K, over as much of the bulk crystal as its atoms make. 1 fΩ m² is 10⁻¹⁵ Ω m², and one quantum is 77.5 µS.", "structure_found_by": "It's a flat cut through the crystal. It keeps r²SCAN's bulk lattice along its plane, in the shortest repeat. PBEsol relaxed all its atoms, both as cut and from a shaken start with no symmetry. The shaken one ended no lower, to within 7 meV, so r²SCAN then relaxed the other. Longer repeats and other packings weren't searched, so it needn't be the lowest form, and a real film might reconstruct or break up. r²SCAN's relaxation has 0.1 eV of smearing, and k-points that span 40 Å or more. With those it also tried a start with parallel moments and one with mixed signs. No moment of 0.1 μB stayed that lowers the cell by 3 meV, so the final runs start with no spin.", "tests": "Our sums gave free electrons' exact conductance within 1% in one, two and three dimensions, but they can miscount at a node or a small gap, usually upwards, unless the mesh there is very fine. Several metals' bulk conductances are within about 1% of those that a second code, our DFT code, gave by another method, and CoSi's and CuAl2's within 3%. A finer mesh moved most tested bulks' by at most about 1%. In seven films, of Cu, Ru, Mo, NiAl, MoP, CoSi and NbAs, a cutoff of 600 eV, 5 Å more vacuum, denser k-points or a finer mesh for the bands moved r²SCAN's conductance by at most 1.1%, its excess energy by 0.4% and its work function by 0.03 eV (0.7%). ", "lab_check": "The conductance hasn't been checked against measurements. The work functions missed our check, on 24 clean faces of ten elements, in films of 1.5 nm or more, against Derry, Kern and Worth's recommended values (as arXiv:1902.07811 quotes them). On average r²SCAN's were 0.28 eV (5.9%) off, PBEsol's 0.20 eV (4.2%) and RPBE's 0.41 eV (8.7%), mostly too low, where our mark was 5%. Their changes between faces were 38 to 43% off, against a mark of 35%, though about 89% had the right sign.", "results": {"r²SCAN": {"ballistic_conductance_along": {"[1-10]": {"in_quanta_of_2e2_over_h_per_nm_of_width": 13.2, "per_area_of_the_cross_section_per_fOhm_m2": 0.687, "the_bulk's_per_fOhm_m2": 0.712, "over_the_bulk's": 0.964, "quanta_with_the_chemical_potential_shifted_by_eV": {"-0.2": 13.2, "-0.1": 13.2, "+0.1": 12.8, "+0.2": 11.9}, "conductivity_over_the_bulk's_if_all_states_had_one_lifetime": 0.794}, "[001]": {"in_quanta_of_2e2_over_h_per_nm_of_width": 12.3, "per_area_of_the_cross_section_per_fOhm_m2": 0.64, "the_bulk's_per_fOhm_m2": 0.734, "over_the_bulk's": 0.872, "quanta_with_the_chemical_potential_shifted_by_eV": {"-0.2": 13.4, "-0.1": 13.0, "+0.1": 11.4, "+0.2": 9.81}, "conductivity_over_the_bulk's_if_all_states_had_one_lifetime": 0.617}}, "density_of_states_at_the_chemical_potential_per_eV_and_atom_of_the_conductor": 0.338, "the_bulk's_density_of_states": 0.292, "work_function_eV": 4.67, "excess_energy_eV_per_atom": 0.203, "excess_energy_per_nominal_surface_J_m2": 1.34}, "PBEsol": {"lengths_scaled_by": 0.9993, "ballistic_conductance_along": {"[1-10]": {"in_quanta_of_2e2_over_h_per_nm_of_width": 13.2, "per_area_of_the_cross_section_per_fOhm_m2": 0.69, "the_bulk's_per_fOhm_m2": 0.717, "over_the_bulk's": 0.962, "quanta_with_the_chemical_potential_shifted_by_eV": {"-0.2": 13.4, "-0.1": 13.3, "+0.1": 12.9, "+0.2": 12.0}, "conductivity_over_the_bulk's_if_all_states_had_one_lifetime": 0.78}, "[001]": {"in_quanta_of_2e2_over_h_per_nm_of_width": 12.4, "per_area_of_the_cross_section_per_fOhm_m2": 0.645, "the_bulk's_per_fOhm_m2": 0.742, "over_the_bulk's": 0.869, "quanta_with_the_chemical_potential_shifted_by_eV": {"-0.2": 13.7, "-0.1": 13.1, "+0.1": 11.3, "+0.2": 9.65}, "conductivity_over_the_bulk's_if_all_states_had_one_lifetime": 0.615}}, "density_of_states_at_the_chemical_potential_per_eV_and_atom_of_the_conductor": 0.354, "the_bulk's_density_of_states": 0.302, "work_function_eV": 4.64, "excess_energy_eV_per_atom": 0.202, "excess_energy_per_nominal_surface_J_m2": 1.34}, "RPBE": {"lengths_scaled_by": 1.015, "ballistic_conductance_along": {"[1-10]": {"in_quanta_of_2e2_over_h_per_nm_of_width": 13.0, "per_area_of_the_cross_section_per_fOhm_m2": 0.669, "the_bulk's_per_fOhm_m2": 0.698, "over_the_bulk's": 0.958, "quanta_with_the_chemical_potential_shifted_by_eV": {"-0.2": 12.8, "-0.1": 12.9, "+0.1": 13.0, "+0.2": 12.0}, "conductivity_over_the_bulk's_if_all_states_had_one_lifetime": 0.762}, "[001]": {"in_quanta_of_2e2_over_h_per_nm_of_width": 12.2, "per_area_of_the_cross_section_per_fOhm_m2": 0.624, "the_bulk's_per_fOhm_m2": 0.727, "over_the_bulk's": 0.859, "quanta_with_the_chemical_potential_shifted_by_eV": {"-0.2": 13.5, "-0.1": 12.9, "+0.1": 10.9, "+0.2": 9.59}, "conductivity_over_the_bulk's_if_all_states_had_one_lifetime": 0.591}}, "density_of_states_at_the_chemical_potential_per_eV_and_atom_of_the_conductor": 0.367, "the_bulk's_density_of_states": 0.309, "work_function_eV": 4.45, "excess_energy_eV_per_atom": 0.16, "excess_energy_per_nominal_surface_J_m2": 1.02}, "PBEsol+SOC": {"lengths_scaled_by": 0.9993, "ballistic_conductance_along": {"[1-10]": {"in_quanta_of_2e2_over_h_per_nm_of_width": 11.4, "per_area_of_the_cross_section_per_fOhm_m2": 0.596, "the_bulk's_per_fOhm_m2": 0.666, "over_the_bulk's": 0.896, "quanta_with_the_chemical_potential_shifted_by_eV": {"-0.2": 11.7, "-0.1": 11.9, "+0.1": 11.6, "+0.2": 11.0}, "conductivity_over_the_bulk's_if_all_states_had_one_lifetime": 0.703}, "[001]": {"in_quanta_of_2e2_over_h_per_nm_of_width": 9.68, "per_area_of_the_cross_section_per_fOhm_m2": 0.505, "the_bulk's_per_fOhm_m2": 0.661, "over_the_bulk's": 0.764, "quanta_with_the_chemical_potential_shifted_by_eV": {"-0.2": 11.0, "-0.1": 10.8, "+0.1": 9.17, "+0.2": 8.24}, "conductivity_over_the_bulk's_if_all_states_had_one_lifetime": 0.467}}, "density_of_states_at_the_chemical_potential_per_eV_and_atom_of_the_conductor": 0.348, "the_bulk's_density_of_states": 0.302}}, "agreement_on_the_conductance_per_area": {"[1-10]": {"range_across_methods_as_percent_of_their_mean": 14, "it_is": "below the bulk's in every method"}, "[001]": {"range_across_methods_as_percent_of_their_mean": 23, "it_is": "below the bulk's in every method"}}, "inside_the_film": {"about": "In r²SCAN. The shares of the conductance along [1-10] weigh each state by its projections on the atoms' spheres, which favour d orbitals.", "layers": 7, "spacings_of_the_top_layers_in_the_bulk_and_here_A": [[2.123, 2.105], [2.123, 2.117], [2.123, 2.115]], "percent_of_the_conductance_by_layer_from_the_top": [["Al2Au", 17.0], ["Al2Au", 13.5], ["Al2Au", 13.3], ["Al2Au", 12.5], ["Al2Au", 13.3], ["Al2Au", 13.5], ["Al2Au", 17.0]]}, "structure_in_r²SCAN": {"repeat_A": [[4.2457, 0.0, 0.0], [0.0, 6.0043, 0.0]], "currents'_directions": {"[1-10]": [1.0, 0.0, 0.0], "[001]": [0.0, 1.0, 0.0]}, "atoms_A": [["Au", 2.123, 3.002, 7.533], ["Al", 0.0, 4.494, 7.503], ["Al", 0.0, 1.51, 7.503], ["Au", 0.0, 6.004, 9.628], ["Al", 2.123, 1.489, 9.613], ["Al", 2.123, 4.516, 9.613], ["Au", 2.123, 3.002, 11.718], ["Al", 0.0, 4.487, 11.743], ["Al", 0.0, 1.517, 11.743], ["Au", 0.0, 6.004, 13.85], ["Al", 2.123, 1.51, 13.85], ["Al", 2.123, 4.494, 13.85], ["Au", 2.123, 3.002, 15.982], ["Al", 0.0, 4.487, 15.957], ["Al", 0.0, 1.517, 15.957], ["Au", 0.0, 6.004, 18.072], ["Al", 2.123, 1.489, 18.087], ["Al", 2.123, 4.516, 18.087], ["Au", 2.123, 3.002, 20.167], ["Al", 0.0, 4.494, 20.197], ["Al", 0.0, 1.51, 20.197]]}, "run_times": ["r²SCAN relaxation of a bulk crystal, in VASP, 2 runs (3 atoms): 28 to 55 s each on 16 vCPUs (AMD EPYC, Intel Xeon).", "r²SCAN bands of a bulk crystal, in VASP (3 atoms): 250 s on 32 vCPUs (AMD EPYC).", "PBEsol relaxation of a bulk crystal, in VASP, 2 runs (3 atoms): 12 to 22 s each on 16 vCPUs (AMD EPYC, Intel Xeon).", "PBEsol bands of a bulk crystal, in VASP (3 atoms): 193 s on 32 vCPUs (AMD EPYC).", "RPBE relaxation of a bulk crystal, in VASP, 2 runs (3 atoms): 10 to 20 s each on 16 vCPUs (Intel Xeon).", "RPBE bands of a bulk crystal, in VASP (3 atoms): 157 s on 32 vCPUs (AMD EPYC).", "PBEsol bands with spin–orbit coupling of a bulk crystal, in VASP (3 atoms): 761 s on 32 vCPUs (Intel Xeon).", "PBEsol relaxation of a film, in VASP, 2 runs (21 atoms): 251 to 345 s each on 32 vCPUs (AMD EPYC, Intel Xeon).", "r²SCAN relaxation of a film, in VASP (21 atoms): 348 s on 32 vCPUs (AMD EPYC).", "r²SCAN single point of a film, in VASP, 2 runs (21 atoms): 658 to 971 s each on 32 vCPUs (AMD EPYC).", "r²SCAN bands of a film, in VASP (21 atoms): 1,300 s on 32 vCPUs (AMD EPYC).", "r²SCAN single point of a bulk crystal, in VASP (3 atoms): 153 s on 16 vCPUs (AMD EPYC).", "PBEsol bands of a film, in VASP (21 atoms): 451 s on 32 vCPUs (Intel Xeon).", "PBEsol single point of a bulk crystal, in VASP (3 atoms): 56 s on 16 vCPUs (AMD EPYC).", "RPBE bands of a film, in VASP (21 atoms): 588 s on 32 vCPUs (AMD EPYC).", "RPBE single point of a bulk crystal, in VASP (3 atoms): 65 s on 16 vCPUs (AMD EPYC).", "PBEsol bands with spin–orbit coupling of a film, in VASP (21 atoms): 1,655 s on 32 vCPUs (AMD EPYC)."]}